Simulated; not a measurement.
{"formula": "La2Pd5Au12", "space_group": "R-3m", "property": "plasma frequency and Fermi velocity", "method": {"name": "r²SCAN", "program": "The DFT code and BoltzTraP2 26.3.1", "known_error": "In our tests on 28 metals, its plasma frequencies missed the measured ones by 13% in the median and were mostly too high, most of all in the magnets Fe and FeSn, at 1.7 and 2.6 times the measured."}, "notes": ["BoltzTraP2 interpolated the bands from 1243 irreducible k-points. The sums over the Fermi surface are at 300 K, without spin–orbit coupling. The plasma frequency is Drude's, unscreened. All electrons are taken to have one mean free path λ, which isn't calculated. Correlations that make electrons heavier are left out."], "structure": {"cell": {"a": 9.497, "c": 13.869}, "sites": [["La", "6c", 0, 0, 0.3167], ["Pd", "6c", 0, 0, 0.1029], ["Pd", "9d", 0.5, 0, 0.5], ["Au", "18f", 0.3005, 0, 0], ["Au", "18h", 0.1653, 0.8347, 0.485]], "relaxed_in": "r²SCAN", "starting_structure": "a calculated one from the Alexandria database"}, "values": {"plasma_frequency_eV": 4.08, "rms_fermi_velocity_1e5_m_per_s": 5.95, "resistivity_times_mean_free_path_1e-16_ohm_m2": 18.6, "lowest_plasma_frequency_eV": 3.79, "highest_plasma_frequency_eV": 4.62, "resistivity_times_mean_free_path_along_best_axis_1e-16_ohm_m2": 15.3, "resistivity_times_mean_free_path_along_worst_axis_1e-16_ohm_m2": 20.9}, "ground_state": {"method": "r²SCAN", "program": "dft", "energy_above_hull_meV_per_atom": 30, "magnetic_order": "none"}, "notes_on_the_results": {"notes": ["The plasma frequency is 3.79 eV in the ab plane and 4.62 along c, with a root mean square of 4.08. On their own k-mesh, these sums have 0.34 states per eV and atom at the Fermi level.", "The resistivity times λ is 20.9 × 10⁻¹⁶ Ω m² in the ab plane and 15.3 along c, with a harmonic mean of 18.6."]}, "run_times": {"this_property": ["r²SCAN single point with band energies, 10 runs (19 atoms, 175 k-points): from 25 s (bands at 31 k-points) to 3.4 min (bands at 622 k-points) on 16 vCPUs (Intel Xeon), summing to 15 min.", "BoltzTraP2, band interpolation and Boltzmann transport, 5 runs (19 atoms): from 3 s (5 bands, 31 irreducible k-points) to 10 s (6 bands, 1,243 irreducible k-points) on 4 vCPUs (Intel Xeon), summing to 25 s.", "Together these used 4.1 vCPU-hours."]}}